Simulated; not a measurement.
{"formula": "MgHgSe2", "space_group": "P3m1", "property": "refractive index and optical absorption", "method": {"name": "r²SCAN+rVV10 by independent particles, moved to HSE06's gap, without excitons, local fields, phonons or spin–orbit coupling", "program": "dft", "known_error": "In our tests on 54 crystals with direct gaps over 1.2 eV, it missed the refractive index measured below the gap by 3% on average, while Abbe numbers were about a quarter too high, and absorption near the edge was often only half the measured."}, "notes": ["If p, d or f levels of Hg form a band edge, spin–orbit coupling mixes them, which can shrink the spread between polarisations.", "The onsets share the error of HSE06's gap. In our tests on 150 semiconductors to which it gave 1 to 4 eV, HSE06 missed the measured gap by 0.3 eV on average, and was up to about 1 eV too narrow in ionic ones.", "The remaining notes are on the crystal's structure and ground state.", "Without spin–orbit coupling, a narrow gap in r²SCAN+rVV10 of a compound of Sb, Te, Hg or Tl can be too wide as well as too narrow.", "With spin–orbit coupling a gap in r²SCAN+rVV10 is usually too narrow, so it needn't be nearer the real one than the gap without."], "caution": "Some of these results are doubtful; see the notes after them.", "values": {"refractive_index_at_long_wavelengths": 2.87, "electronic_permittivity": 8.26, "refractive_index_at_589_nm": 3.15, "refractive_index_at_589_nm_by_polarisation": {"across c": 2.97, "along c": 3.49}, "birefringence_at_long_wavelengths": 0.345, "birefringence_at_589_nm": 0.522, "abbe_number": null, "onset_of_direct_absorption_at_1_per_μm_eV": 1.17, "onset_above_band_gap_eV": 0.06, "onset_of_direct_absorption_at_10_per_μm_eV": 2.67, "direct_absorption_at_589_nm_per_μm": 6.9, "efficiency_of_an_ideal_solar_cell_0.5_μm_thick_by_direct_absorption_percent": 30.6}, "structure": {"cell": {"a": 4.061, "c": 6.881}, "sites": [["Mg", "1a", 0, 0, 0], ["Hg", "1b", "1/3", "2/3", 0.4706], ["Se", "1b", "1/3", "2/3", 0.8377], ["Se", "1c", "2/3", "1/3", 0.2608]], "relaxed_in": "r²SCAN+rVV10", "starting_structure": "a calculated one from the Alexandria database"}, "ground_state": {"method": "r²SCAN+rVV10", "program": "dft", "energy_above_hull_meV_per_atom": 80, "magnetic_order": "none"}, "notes_on_the_results": {"notes": ["Every transition is moved up by 0.38 eV, which makes the least direct gap 1.11 eV, as in HSE06. That is also its band gap.", "The transition across r²SCAN+rVV10's least direct gap, at Γ, is allowed: its Kane energy 2|p|²/m is 5.12 eV, as a mean over polarisations (7.7 across c and 0.00 along c). That is summed over the 2 transitions within about 0.03 eV of the lowest.", "Some polarisation reaches 1 per μm at 1.14 eV, and at 1.39 eV all of them do, a spread of 0.25 eV. By axis, it is first reached at 1.14 eV across c and 1.39 eV along c.", "Up to 8 eV, the mean ε₂, smoothed by 0.1 eV, has peaks of 12 at 3.6 eV, 9.2 at 5.6 eV, 8.1 at 6.4 eV and 8.7 at 7.6 eV.", "Light of 589 nm lies above the direct gap, so the index there is the real part of a complex one, which we haven't tested and which can change fast with the wavelength. The mean index rises by 0.2545 from 656 to 486 nm, for an Abbe number of 8.4, which doesn't count, since the crystal absorbs at or near those wavelengths.", "Sunlight (AM1.5G) offers 44.0 mA/cm² above the band gap of 1.11 eV, of which a film 500 nm thick on a mirror, with no reflection at its front, absorbs 40.8. With only the radiative loss of a perfect absorber with that gap, a film's efficiency would be 30.6%.", "Spin–orbit coupling, which is left out, narrows the least direct gap by 0.13 eV, and may move the onsets by as much.", "The remaining notes are on the crystal's structure and ground state.", "Another structure of this formula, one from Alexandria in space group Pmn2_1, lies 45 meV per atom below the crystal."]}, "run_times": {"this_property": ["HSE06 single point with band energies (4 atoms, 196 k-points, bands at 1 k-point): 11 s on 16 vCPUs (AMD EPYC).", "r²SCAN+rVV10 single point with independent-particle optics (4 atoms, 375 k-points, 50 bands, k·p interpolation between the k-points): 30 s on 4 vCPUs (Intel Xeon).", "r²SCAN+rVV10 single point with independent-particle optics (4 atoms, 375 k-points, 1 k-point for the optics, 7 empty bands): 21 s on 4 vCPUs (Intel Xeon).", "Together these used 6.3 vCPU-minutes."]}}